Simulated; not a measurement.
{"formula": "KAgCO3", "space_group": "Ibca", "property": "spin–orbit splittings at the band edges", "method": {"name": "r²SCAN with spin–orbit coupling", "program": "dft", "known_error": "In our tests on 11 semiconductors with no atom heavier than tellurium, r²SCAN's split-off energies were typically 5% under the measured ones (in Carrier and Wei, arXiv:cond-mat/0403409), while its gaps are usually too narrow, and its spin splittings have had only one test against measurement (Sakano et al., arXiv:1205.3005)."}, "notes": ["The bands, and so the gap, were made self-consistent with spin–orbit coupling, with no atom moved.", "The crystal has an inversion, which with time reversal keeps every level twofold, so no band's spins are split.", "Coordinates of k are in the reciprocal axes of the conventional cell.", "The remaining notes are on the crystal's structure and ground state.", "r²SCAN puts Cu's and Ag's filled d levels too high, so such a compound's gap is typically 0.8 to 1.5 eV too narrow, and can close."], "caution": "The crystal's structure or ground state is in some doubt; see the notes after the results.", "values": {"r²SCAN_gap_without_the_coupling_eV": 2.68, "r²SCAN_gap_with_the_coupling_eV": 2.67, "valence_top_at": "near k = (0.33, 0, 0)", "conduction_bottom_at": "Γ", "valence_spin_splitting_meV": 0, "valence_spin_splitting_coefficient_α_eV_Å": 0, "conduction_spin_splitting_meV": 0, "conduction_spin_splitting_coefficient_α_eV_Å": 0}, "structure": {"cell": {"a": 5.685, "b": 5.882, "c": 20.581}, "sites": [["K", "8e", 0, 0.25, 0.1808], ["Ag", "8d", 0.25, 0.3648, 0], ["C", "8e", 0, 0.25, 0.3727], ["O", "8e", 0, 0.25, 0.3108], ["O", "16f", 0.1432, 0.115, 0.4028]], "relaxed_in": "r²SCAN", "starting_structure": "a calculated one from the Materials Project"}, "ground_state": {"method": "r²SCAN", "program": "dft", "energy_above_hull_meV_per_atom": 0, "magnetic_order": "none"}, "notes_on_the_results": {"notes": ["Without the coupling, neither edge is a threefold level that lies clear of the other bands, so no split-off energy is given.", "The remaining notes are on the crystal's structure and ground state.", "The crystal's relaxation moved far from the starting structure."]}, "run_times": {"this_property": ["r²SCAN+SOC single point with band energies (24 atoms, 32 k-points, with a search for the band edges over many further k-points): 23 s on 16 vCPUs (AMD EPYC)."]}}